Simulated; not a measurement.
{"formula": "MnP4O12", "space_group": "P2_1/c", "property": "orbital make-up of the electronic states", "method": {"name": "r²SCAN+U (U = 1.7 eV on Mn), with Löwdin's projections of the states", "program": "our DFT code", "known_error": "In our tests on eleven compounds of Cr to Ni, VASP's U, which acts on other orbitals than our DFT code's, gave the d states 1 to 9 points more of the valence edge, in one made the lowest empty state another band's, and moved the d states' centre up by up to 0.4 eV and the anion's p down by up to 0.6 in the five where those were compared, while another choice of orbitals often changes a share by 10 to 60% of itself."}, "notes": ["Our DFT code projects the states on free atoms' orbitals, made orthogonal by Löwdin's method, and our own script averages over energy, so counts and shares are approximate.", "A shell's centre is the mean energy of the middle 80% of its filled states, over all its element's atoms, and its marks are the means around their 10% and 90% points. Its count includes its share of the bonds, so a formally empty shell has one too.", "Energies are from the valence-band top, and states are counted down to −12 eV. A shell may have gaps between its marks, so its centre is a mean and needn't be a level. Weight in a distant band can pull a mark far out, and the centre too.", "The U lowers the filled states of the shell that it acts on and raises the empty ones, so these figures depend on its size.", "The shares of the highest filled and the lowest empty state are means over any states that are degenerate with them. Those within 0.3 eV can differ, since a flatter band nearby can outweigh that state.", "The rest of the states lies in shells that aren't named, such as most elements' outer s, or in no orbital, as between the atoms. Most metals' empty p shells aren't projected on, so their neighbours' counts and shares take in part of that weight.", "The remaining notes are on the crystal's structure and ground state.", "In our tests on oxides, the gap in r²SCAN with a U missed measured ones by 0.5 eV on average, and was about as often too wide as too narrow.", "r²SCAN+U can choose the wrong magnetic order, or give one to a crystal that really has none."], "caution": "Some of these results are doubtful; see the notes after them.", "values": {"filled_shells": {"Mn 3d": {"electrons_per_atom": 4.7, "centre_eV": -4.63, "lower_mark_eV": -7.1, "upper_mark_eV": -1.6}, "P 3p": {"electrons_per_atom": 1.1, "centre_eV": -6.06, "lower_mark_eV": -10.4, "upper_mark_eV": -1.6}, "O 2p": {"electrons_per_atom": 5.0, "centre_eV": -3.27, "lower_mark_eV": -8.0, "upper_mark_eV": -0.5}}, "shares_within_0.3_eV_of_the_valence_band_top_percent": {"O 2p": 94, "P 3p": 3, "Mn 3d": 1, "the rest": 3}, "shares_within_0.3_eV_of_the_conduction_band_bottom_percent": {"Mn 3d": 56, "O 2p": 29, "P 3p": 2, "the rest": 12}, "shares_of_the_highest_filled_state_percent": {"O 2p": 95, "P 3p": 2, "the rest": 2}, "shares_of_the_lowest_empty_state_percent": {"Mn 3d": 57, "O 2p": 27, "P 3p": 2, "the rest": 13}, "other_spins_edge_below_the_valence_band_top_eV": 0.01, "other_spins_edge_above_the_conduction_band_bottom_eV": 1.12, "top_and_bottom_have_opposite_spins": true}, "structure": {"cell": {"a": 7, "b": 8.643, "c": 8.283, "beta": 125.56}, "sites": [["Mn", "2a", 0, 0, 0], ["P", "4e", 0.2086, 0.2422, 0.3485], ["P", "4e", 0.4533, 0.0667, 0.7417], ["O", "4e", 0.0201, 0.172, 0.1507], ["O", "4e", 0.1252, 0.1153, 0.892], ["O", "4e", 0.2985, 0.5723, 0.7043], ["O", "4e", 0.2986, 0.1156, 0.5105], ["O", "4e", 0.3588, 0.5737, 0.2665], ["O", "4e", 0.4254, 0.2154, 0.8448]], "relaxed_in": "r²SCAN+U (U = 1.7 eV on Mn)", "starting_structure": "a calculated one from the Alexandria database"}, "ground_state": {"method": "r²SCAN+U", "program": "our DFT code", "energy_above_hull_meV_per_atom": 41, "magnetic_order": "ferromagnetic", "kind_of_order_is_decided_in_this_method": false}, "notes_on_the_results": {"notes": ["What a shell has below the lowest energy that is counted, as in the 2s bands of N, O and F, is left out, so its count can be short. That limit may run through a band here, so the marks and centres of P 3p may depend on it.", "The remaining notes are on the crystal's structure and ground state.", "Another structure of this formula, one from the Materials Project in space group Pbcn, lies 10 meV per atom below the crystal.", "The magnetic order is undecided, since the lowest states are too close to rank with confidence."]}, "run_times": {"this_property": ["Our DFT code, r²SCAN+U single point with density of states (34 atoms, 48 k-points, 567-point k-mesh for the density of states, spin-polarised): 2.5 min on 16 vCPUs (AMD EPYC)."]}}